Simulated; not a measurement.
{"formula": "BaLa2PtO5", "space_group": "P4/mbm", "property": "a calculation that gave no result", "of": {"calculation": "a search for hops in a learned potential", "settings": {"ion": "O", "by": "interstitial"}}, "method": {"name": "a search for hops in a learned potential, for the crystal as relaxed in r²SCAN", "program": "UPET 0.3.1, and the DFT code"}, "notes": ["The remaining notes are on the crystal's structure and ground state.", "In our tests on compounds of Rh, Ir, Pd, Pt or Au with oxygen or a halogen, the gap in r²SCAN was typically 30 to 50% narrower than HSE06's, which may itself be too wide.", "With spin–orbit coupling a gap in r²SCAN is usually too narrow, so it needn't be nearer the real one than the gap without."], "structure": {"cell": {"a": 6.908, "c": 5.945}, "sites": [["Ba", "2a", 0, 0, 0], ["La", "4h", 0.1753, 0.6753, 0.5], ["Pt", "2d", 0, 0.5, 0], ["O", "2b", 0, 0, 0.5], ["O", "8k", 0.3586, 0.8586, 0.2464]], "relaxed_in": "r²SCAN", "starting_structure": "a measured one from the Crystallography Open Database"}, "ground_state": {"method": "r²SCAN", "program": "dft", "energy_above_hull_meV_per_atom": 0, "magnetic_order": "none"}, "notes_on_the_results": {"notes": ["No barrier is given for interstitial O, since the search in the learned potential failed to reach the saddle of a hop that may decide the barrier, and a second search, in PET-OMat, gave no sound path either. So DFT had no sound path to calculate. The search ran in the learned potential PET-MAD, in a supercell of 72 atoms that repeats every 11.4 Å, with the crystal's lattice held. The interstitial and its saddles were then relaxed again in a cell of 288 atoms (18.2 Å), whose energies are given. The potential has no notion of charge. The interstitial can rest in several forms. Form A is at (0.32, 0.18, 0.06), with 1 Pt at 2.02 Å, 1 La at 2.44 Å, 2 Ba at 2.61 Å and 4 O at 2.44 to 2.73 Å. Form B, which is 0.44 eV higher, is at (0.02, 0.05, 0.40), with 1 O at 1.45 Å. Energies are counted from the interstitial's lowest form. The interstitial's lowest hops are one from form B to form B, of 0.74 Å, with its saddle at 0.46 eV; one from form A to form A, in which 2 atoms move together, by 2.88 and 2.52 Å, at 0.70 eV; one from form B to form B, in which 2 atoms move together, by 2.83 and 2.43 Å, at 0.82 eV in the smaller cell; one from form A to form B, of 3.66 Å, at 0.86 eV in the smaller cell; one from form A to form B, in which 2 atoms move together, by 2.53 and 2.43 Å, at 1.20 eV in the smaller cell. A saddle that is given only for the smaller cell couldn't be followed into the larger. Of 26 candidate hops, 12 were followed to a saddle, and 6 of those proved to be several hops in a row. As the potential relaxes them, without DFT, the hops that it followed to a saddle cross the crystal along a, or along a like direction in a separate row at 0.82 eV, which fails a check and may be far off. That figure doesn't count as a value. As the potential relaxes it, a form of the interstitial has equivalent places 0.6 Å apart, which the search counts as one. No saddle was sought for the step between them, so if the path needs that step, the barrier may be higher. Halfway along, and roughly relaxed by the potential in the smaller cell, one hop whose saddle wasn't reached lies at 0.79 eV. The search broke down there, so that is no result. Its band had its highest image at 1.21 eV when given up, which is no result either. The search was then repeated with PET-OMat as the potential. As the potential relaxes them, without DFT, the hops that it followed to a saddle cross the crystal in all three directions at 0.64 eV, which fails a check and may be far off. That figure doesn't count as a value. As the potential relaxes it, a form of the interstitial has equivalent places 0.7 Å apart, which the search counts as one. No saddle was sought for the step between them, so if the path needs that step, the barrier may be higher. Every barrier, place, length and energy here, but the perfect crystal's, comes from structures that the learned potential relaxed and DFT didn't. Fixed settings of the search for hops, unless a run says otherwise: BFGS relaxes the defect's forms to 0.015 eV/Å or for 150 steps, whichever comes first. Each hop is first relaxed halfway along, in up to 5 of the roomiest ways past the atoms in between. Only hops that may bear on a barrier, and a few more, get a band, by one of those ways. Another way gets one only if its middle lies below that band's top, so a lower way can be missed. A band starts with 5 to 9 images between its ends, and has springs of 1 eV/Å² and the improved tangent. FIRE moves it to 0.3 eV/Å or for 25 steps, and then, with its top image climbing and looser limits for the others, to 0.04 eV/Å or for 80 steps. A band that passes a resting place is split there. A top image that hasn't settled is then moved on its own, by BFGS. A hop is given up if its ends relax to other places, if over 0.12 eV/Å is left on its top image, or if an atom jumps over 2.2 Å between images. In a larger cell BFGS relaxes each form and saddle to 0.01 eV/Å or for 110 steps, with a saddle kept from moving along its unstable mode, or along its band if none is found. It counts as lost there if its fastest atom's distance to one of its 4 nearest neighbours changes by over 0.3 Å. Any band still running 120 minutes into the search is stopped, and so is any relaxation at 180 minutes. Fixed settings of the denser bands in PET-MAD: up to 12 hops that still have no saddle, and may decide the easiest path or the barrier that was asked for, get such bands from two starts, and keep the lower. Those have 7 to 35 images between their ends, whatever number the run has set, and springs of 5 eV/Å². FIRE moves them whole for up to 250 steps, and only then do their top images climb, by BFGS. They are given up 220 minutes into the search, and in this potential the search's other two limits on time are 180 minutes longer than usual. Within one search, any second potential only recalculates the energies, with no atom moved, and its figures aren't given here."]}, "run_times": {"this_calculation": ["The learned potential PET-MAD, relaxations and nudged elastic bands for an interstitial's hops, then single points of the smaller cell in PET-OMat (73 atoms, at least 12 paths, minima and saddles relaxed again with 289 atoms): 4.4 h on 16 vCPUs (AMD EPYC).", "The learned potential PET-OMat, relaxations and nudged elastic bands for an interstitial's hops, then single points of the smaller cell in PET-MAD (73 atoms, at least 19 paths, minima and saddles relaxed again with 289 atoms): 4.0 h on 16 vCPUs (AMD EPYC).", "Together these used 134 vCPU-hours."]}}